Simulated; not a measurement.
{"formula": "BaS4O13", "space_group": "C2/c", "property": "dielectric response", "method": {"name": "r²SCAN perturbation theory, at 0 K", "program": "dft", "known_error": "In our tests against measurements, in r²SCAN, electronic permittivities of main-group and closed-shell compounds were typically 4% too high (65 crystals), and static ones under 20 were 4% off (85, mostly measured at room temperature)."}, "notes": ["The indices and the reflectance, at normal incidence, hold well below the gap and above the vibrations, and the polarisability is by Clausius and Mossotti's relation. A single permittivity is a mean over directions, and the single index and the reflectance follow from the mean electronic permittivity. The principal indices are listed lowest first, and the birefringence is their spread.", "Tensors have x along a and y in the plane of a and b, and a Born tensor is that of the atom at its site's listed position, with a row for each direction of the field. An element's sites are numbered in the structure's order.", "The listed frequencies are harmonic, at Γ and transverse, with each degenerate set given once. Stability away from Γ wasn't calculated.", "The remaining notes are on the crystal's structure and ground state.", "The gap in r²SCAN is typically 20 to 30% too narrow, by our tests."], "values": {"static_permittivity": 6.38, "electronic_permittivity": 2.43, "ionic_permittivity": 3.95, "refractive_index": 1.56, "principal_refractive_indices": [1.53, 1.571, 1.575], "birefringence": 0.045, "reflectance_below_the_gap": 0.048, "electronic_polarisability_Å3_per_formula_unit": 20.3, "static_permittivity_tensor": [[6.74, 0, 1.13], [0, 6.57, 0], [1.13, 0, 5.84]], "electronic_permittivity_tensor": [[2.43, 0, 0.07], [0, 2.47, 0], [0.07, 0, 2.39]], "born_charges_e": [{"site": "Ba", "mean": 3.02, "tensor": [[3.15, 0, -0.24], [0, 2.97, 0], [0.19, 0, 2.95]]}, {"site": "S1", "mean": 3.46, "tensor": [[3.35, -0.03, 0.97], [0.02, 3.43, 0.62], [0.2, -0.66, 3.61]]}, {"site": "S2", "mean": 3.42, "tensor": [[3.38, -0.3, 0.1], [-0.33, 3.76, 0.14], [0.27, -0.49, 3.11]]}, {"site": "O1", "mean": -1.61, "tensor": [[-1.46, 0, -1.39], [0, -0.85, 0], [-1.05, 0, -2.52]]}, {"site": "O2", "mean": -1.19, "tensor": [[-1.15, -0.32, 0.16], [-0.42, -1.17, 0.3], [0.4, 0.43, -1.26]]}, {"site": "O3", "mean": -1.2, "tensor": [[-1.54, 0.53, 0.33], [0.32, -1.15, -0.15], [0.24, -0.33, -0.91]]}, {"site": "O4", "mean": -1.57, "tensor": [[-1.28, -1.03, -0.27], [-0.81, -2.44, -0.47], [-0.12, -0.4, -0.98]]}, {"site": "O5", "mean": -1.22, "tensor": [[-1.08, -0.31, -0.29], [-0.47, -1.44, -0.53], [-0.4, -0.29, -1.13]]}, {"site": "O6", "mean": -1.26, "tensor": [[-0.95, 0.2, -0.35], [0.18, -1.1, 0.61], [-0.27, 0.56, -1.75]]}, {"site": "O7", "mean": -1.15, "tensor": [[-1.57, 0.3, 0.17], [0.42, -0.97, -0.18], [0.12, 0.06, -0.9]]}], "infrared_active_frequencies_cm-1": [49, 68, 88, 92, 93, 99, 103, 107, 110, 116, 121, 124, 156, 169, 176, 235, 245, 253, 259, 297, 297, 344, 393, 399, 443, 485, 493, 521, 522, 535, 537, 545, 546, 576, 605, 625, 647, 718, 752, 917, 942, 1092, 1094, 1196, 1228, 1332, 1336, 1344, 1358, 1397, 1408], "permittivity_that_each_adds": [0.11, 0.19, 0.0, 0.35, 0.3, 0.27, 0.01, 0.05, 0.53, 0.14, 0.11, 0.34, 0.0, 0.05, 0.0, 0.31, 0.04, 0.06, 0.0, 0.01, 0.0, 0.04, 0.02, 0.01, 0.26, 0.07, 0.07, 0.15, 0.0, 0.01, 0.02, 0.01, 0.04, 0.0, 0.0, 0.04, 0.0, 0.02, 0.1, 0.01, 0.05, 0.0, 0.01, 0.0, 0.02, 0.03, 0.04, 0.02, 0.01, 0.04, 0.0], "other_optical_frequencies_cm-1": [46, 54, 57, 62, 71, 74, 81, 95, 99, 101, 107, 110, 114, 125, 127, 172, 179, 184, 245, 249, 252, 259, 296, 298, 340, 394, 403, 462, 488, 494, 525, 525, 531, 543, 550, 564, 584, 609, 632, 647, 726, 787, 916, 937, 1095, 1097, 1200, 1236, 1329, 1341, 1344, 1356, 1376, 1395], "highest_polar_longitudinal_frequency_cm-1": 1440}, "structure": {"cell": {"a": 9.312, "b": 11.847, "c": 9.63, "beta": 98.3}, "sites": [["Ba", "4e", 0, 0.1968, 0.25], ["S", "8f", 0.0964, 0.3274, 0.8821], ["S", "8f", 0.243, 0.0446, 0.5755], ["O", "4e", 0, 0.6092, 0.25], ["O", "8f", 0.0024, 0.2603, 0.9527], ["O", "8f", 0.1292, 0.0152, 0.1293], ["O", "8f", 0.1399, 0.4313, 0.9713], ["O", "8f", 0.157, 0.3938, 0.3257], ["O", "8f", 0.2097, 0.0919, 0.4377], ["O", "8f", 0.2152, 0.2743, 0.8302]], "relaxed_in": "r²SCAN", "starting_structure": "a calculated one from the Materials Project"}, "ground_state": {"method": "r²SCAN", "program": "dft", "energy_above_hull_meV_per_atom": 0, "magnetic_order": "none"}, "notes_on_the_results": {"notes": ["Of the 3.95 that the ions add to the mean permittivity, 0.53 comes from the vibration at 110 cm⁻¹ (kinetic energy 51% Ba, 35% O and 13% S), 0.35 from that at 92 cm⁻¹ (45% O, 38% Ba and 16% S) and 0.34 from that at 124 cm⁻¹ (49% O, 36% Ba and 15% S). The lowest vibration that adds 0.1 or more is at 49 cm⁻¹ (71% O and 26% S), and adds 0.11. The polar vibrations' mean frequency, weighted by what each adds and taken over inverse squares, is 117 cm⁻¹.", "The lowest optical vibration's kinetic energy is 65% O and 34% S, and the highest one's 54% O and 46% S.", "The structure's symmetry forbids piezoelectricity."]}, "run_times": {"this_property": ["r²SCAN DFPT Γ-point phonons, permittivity and Born charges with their ground state (36 atoms, 18 k-points, further k-points of its own for the field's response): 80 s on 16 vCPUs (AMD EPYC)."]}}